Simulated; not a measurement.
{"formula": "MgAuF5", "space_group": "P-1", "property": "phonon spectrum", "method": {"name": "harmonic phonons by finite displacements in r²SCAN", "program": "The DFT code for the forces and phonopy 4.13 for the interpolation, with our own scripts for the force constants and sums", "known_error": "In our tests of r²SCAN on insulators without moments, the highest optical frequency at Γ, without any longitudinal shift, was typically 1.3% from the measured one (91 crystals) and the entropy at 298 K 1.2% (62), with nine in ten within about 6 and 4%, but one soft polar mode was 30% too low."}, "notes": ["The force constants are from frozen waves at 12 distinct wavevectors, on a superlattice that is at least 9 Å across.", "The LO–TO splitting is from Born charges and ε∞ found by perturbation theory with r²SCAN.", "The optical frequencies at Γ are without the shift of the longitudinal modes.", "On a superlattice under 10 Å across the displacements may be off by 5% or more, since it has few of the long waves on which they rest.", "The sums over the modes are given whether or not the crystal survives to each temperature, and leave out anharmonicity and thermal expansion.", "An instability between the calculated wavevectors could be missed, as could a weak one to a uniform strain.", "The Debye temperature is that of a Debye spectrum with the same mean frequency, and can lie far from the usual one, which rests on the sound waves.", "The dispersion's lines are in the reciprocal axes of the conventional cell, and run from Γ up to the wave that doubles the primitive cell. A point with * is interpolated, which is least sure for the lowest branches, and can make a real mode imaginary. At ζ = 0 the longitudinal modes have their shift for that direction. On a superlattice under 10 Å across, a low mode with * can be off by half or more, as one was in our test of HfVGe.", "Wavevectors q are in the reciprocal axes of the conventional cell.", "The values leave out spin–orbit coupling.", "The remaining notes are on the crystal's structure and ground state.", "In our tests on compounds of Rh, Ir, Pd, Pt or Au with oxygen or a halogen, the gap in r²SCAN was typically 30 to 50% narrower than HSE06's, which may itself be too wide."], "structure": {"cell": {"a": 3.807, "b": 4.985, "c": 5.4, "alpha": 91.22, "beta": 97.67, "gamma": 109.53}, "sites": [["Mg", "1a", 0, 0, 0], ["Au", "1g", 0, 0.5, 0.5], ["F", "1d", 0.5, 0, 0], ["F", "2i", 0.14, 0.3629, 0.8157], ["F", "2i", 0.1842, 0.2353, 0.3363]], "relaxed_in": "r²SCAN", "starting_structure": "a calculated one, made by putting other elements into a structure from the Materials Project or the Crystallography Open Database and relaxing it with the learned potential PET-OMat"}, "values": {"has_imaginary_modes": false, "highest_frequency_cm-1": 673, "optical_frequencies_at_gamma_cm-1": [125, 136, 145, 153, 173, 220, 225, 232, 255, 261, 266, 336, 350, 560, 586, 603, 607, 615], "highest_longitudinal_frequency_at_gamma_cm-1": 673, "frequencies_at_zone_boundary_cm-1": {"q = (0, 0, 1/2)": [36, 60, 81, 82, 95, 132, 159, 186, 226, 232, 238, 242, 289, 308, 309, 398, 566, 584, 612, 619, 654], "q = (1/2, 1/2, 1/2)": [42, 74, 78, 87, 127, 166, 178, 201, 232, 233, 247, 257, 261, 339, 357, 470, 496, 584, 591, 606, 609], "q = (1/2, 0, 0)": [43, 51, 73, 87, 120, 178, 205, 212, 220, 230, 242, 248, 266, 337, 350, 472, 513, 560, 588, 611, 611], "q = (0, 1/2, 1/2)": [57, 57, 60, 119, 127, 140, 143, 177, 200, 223, 246, 248, 261, 275, 353, 357, 575, 592, 607, 612, 623], "q = (1/2, 0, 1/2)": [57, 78, 91, 92, 146, 158, 168, 187, 213, 226, 262, 286, 309, 318, 337, 472, 493, 568, 586, 608, 631], "q = (0, 1/2, 0)": [58, 77, 84, 93, 98, 115, 159, 175, 213, 223, 248, 251, 282, 314, 329, 395, 570, 586, 608, 618, 631], "q = (1/2, 1/2, 0)": [65, 75, 90, 97, 139, 139, 169, 178, 228, 237, 248, 289, 312, 323, 328, 472, 494, 568, 585, 608, 637]}, "dispersion_cm-1": {"(ζ, 0, 0)": {"ζ = 0": [0, 0, 0, 125, 137, 145, 153, 177, 220, 228, 239, 255, 261, 266, 339, 360, 560, 592, 607, 607, 654], "ζ = 1/8*": [15, 20, 46, 120, 128, 153, 173, 200, 217, 228, 243, 253, 262, 266, 339, 359, 560, 591, 606, 608, 647], "ζ = 1/4": [29, 36, 69, 102, 121, 164, 194, 212, 224, 231, 245, 257, 264, 304, 339, 361, 560, 586, 599, 609, 627], "ζ = 3/8*": [39, 47, 79, 85, 120, 173, 205, 213, 218, 232, 242, 251, 266, 337, 350, 407, 557, 562, 590, 610, 614], "ζ = 1/2": [43, 51, 73, 87, 120, 178, 205, 212, 220, 230, 242, 248, 266, 337, 350, 472, 513, 560, 588, 611, 611]}, "(0, ζ, 0)": {"ζ = 0": [0, 0, 0, 125, 138, 145, 153, 177, 220, 225, 234, 261, 261, 288, 346, 404, 560, 598, 607, 610, 638], "ζ = 1/8*": [15, 23, 27, 124, 134, 135, 161, 178, 214, 225, 239, 256, 270, 290, 344, 403, 561, 597, 607, 612, 637], "ζ = 1/4*": [31, 45, 54, 115, 121, 127, 166, 178, 207, 225, 245, 253, 278, 298, 339, 400, 564, 593, 607, 615, 635], "ζ = 3/8*": [47, 65, 76, 99, 108, 120, 162, 176, 210, 224, 248, 252, 281, 308, 333, 396, 568, 589, 607, 617, 632], "ζ = 1/2": [58, 77, 84, 93, 98, 115, 159, 175, 213, 223, 248, 251, 282, 314, 329, 395, 570, 586, 608, 618, 631]}, "(0, 0, ζ)": {"ζ = 0": [0, 0, 0, 125, 139, 149, 153, 173, 220, 225, 232, 257, 261, 288, 339, 403, 560, 589, 607, 614, 663], "ζ = 1/8*": [9, 25, 30, 121, 122, 146, 167, 171, 222, 226, 232, 251, 267, 291, 336, 402, 561, 588, 609, 614, 662], "ζ = 1/4*": [19, 48, 56, 97, 113, 141, 167, 179, 225, 229, 234, 245, 274, 298, 328, 400, 563, 586, 611, 615, 659], "ζ = 3/8*": [29, 66, 74, 79, 102, 135, 161, 185, 226, 231, 237, 243, 283, 304, 317, 398, 565, 585, 612, 617, 655], "ζ = 1/2": [36, 60, 81, 82, 95, 132, 159, 186, 226, 232, 238, 242, 289, 308, 309, 398, 566, 584, 612, 619, 654]}}, "density_of_states": {"bin_width_cm-1": 40, "percent_of_modes": [1, 11, 8, 8, 8, 11, 11, 6, 8, 2, 1, 1, 1, 2, 10, 9, 2]}, "mean_frequency_cm-1": 294, "mean_frequency_by_element_cm-1": {"Mg": 332, "Au": 148, "F": 316}, "debye_temperature_of_the_mean_frequency_K": 565, "widest_gap_cm-1": 21, "branch_groups": [{"branches": 16, "range_cm-1": [0, 472], "kinetic_energy_percent": {"F": 67, "Au": 17, "Mg": 16}}, {"branches": 5, "range_cm-1": [493, 673], "kinetic_energy_percent": {"F": 86}}], "zero_point_energy_meV_per_atom": 54.7, "vibrational_free_energy_meV_per_atom": {"50 K": 54, "100 K": 52, "200 K": 38, "298 K": 16, "600 K": -89, "1000 K": -284}, "vibrational_entropy_J_per_K_mol_atoms": {"50 K": 2.8, "100 K": 7.9, "200 K": 17.5, "298 K": 25.0, "600 K": 40.6, "1000 K": 52.9}, "isochoric_heat_capacity_J_per_K_mol_atoms": {"50 K": 4.8, "100 K": 10.4, "200 K": 17.2, "298 K": 20.4, "600 K": 23.6, "1000 K": 24.4}, "isochoric_specific_heat_at_298_K_J_per_g_K": 0.452, "mean_on_site_force_constant_N_per_m": {"Mg": 183, "Au": 579, "F": 153}, "rms_displacement_along_one_axis_at_298_K_Å": {"Mg": 0.099, "Au": 0.095, "F": 0.134}, "rms_displacement_along_one_axis_at_0_K_Å": {"Mg": 0.052, "Au": 0.033, "F": 0.067}, "rms_displacement_by_axis_at_298_K_Å": {"Mg": {"a": 0.084, "b": 0.101, "c": 0.102}, "Au": {"a": 0.097, "b": 0.094, "c": 0.095}, "F": {"a": 0.137, "b": 0.128, "c": 0.134}}}, "ground_state": {"method": "r²SCAN", "program": "dft", "energy_above_hull_meV_per_atom": 17, "magnetic_order": "none"}, "notes_on_the_results": {"notes": ["The zone's boundary is listed only where a wave doubles the cell. The softest mode there has 79% of its kinetic energy on F and 21% on Mg. F moves furthest."]}, "run_times": {"this_property": ["r²SCAN single point, 118 runs: from 10 s (7 atoms, 192 k-points) to 25 s (14 atoms, 96 k-points) on 4 vCPUs (AMD EPYC), summing to 38 min.", "r²SCAN single point, 44 runs (28 atoms, 48 k-points): 11 to 19 s each on 16 vCPUs (AMD EPYC), summing to 10 min.", "r²SCAN DFPT permittivity and Born charges with their ground state (7 atoms, 168 k-points, further k-points of its own for the field's response): 17 s on 16 vCPUs (AMD EPYC).", "phonopy, phonon spectrum and thermal properties from given force constants (7 atoms): 3 s on 4 vCPUs (Intel Xeon).", "phonopy, phonon density of states from given force constants (7 atoms): 2 s on 4 vCPUs (Intel Xeon).", "phonopy, phonon dispersion from given force constants (7 atoms): 2 s on 4 vCPUs (Intel Xeon).", "Together these used 5.4 vCPU-hours."]}}